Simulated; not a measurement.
{"material": "amorphous SiO₂/largely crystalline HfO₂ with an oxide layer of 75% Ce and 25% Sr", "family": "dipole layers between amorphous silica and largely crystalline hafnia", "design": {"dopant": "Sr", "codopant": "Ce", "share": 75}, "added_cations_1e14_per_cm2": {"Ce": 5.44, "Sr": 1.81}, "method": "Learned potentials made this structure. NEP89 quenched the two films, and PET-MAD relaxed them, and then, with every mass set to 25 u, melted the middle of the stack at 5000 K, held it at 3200 K for 4.5 ps, cooled it to 1400 K in 9 ps and then to 100 K, and relaxed it. r²SCAN at 500 eV (PAW, Γ point, dipole correction) then relaxed it for up to 12 steps, towards 0.12 eV/Å. Atoms tagged 0 stayed where the potentials put them, and those tagged 2 moved as one body. The undoped stacks' and crystalline oxides' values were calculated beforehand in the DFT code, with the same PAW files. A threshold shift is the vacuum step of a blank, which is the same stack with a layer of HfO₂, less this stack's.", "check_against_measurements": "This method missed its check: for six elements, differences between mean shifts were 0.32 V off, where 0.25 was allowed and predicting no change gives 0.44. That supports a large change's direction, and not its size. The other quantities are unchecked. No measured shift was compared for Ce. Measured with Sr alone, in other stacks: the most negative of five caps of unknown dose (Kirsch et al., Applied Physics Letters, 2008), whose shifts were 0.25 to 0.6 V in size (Sivasubramani et al., VLSI Symposium 2007).", "limits": "There is no silicon channel, gate metal or fixed charge, and the layer was put at the interface by hand. The potentials have no explicit long-range electrostatics. PET-MAD's energies favour large dipoles more than r²SCAN's do, so it probably exaggerates differences between layers. The slab's free faces can set its gap. The melt's height is fixed by an assumed volume for each oxide, which the added thickness mostly repeats.", "note": "This is one small glass. Its step scatters from glass to glass by 0.6 to 1.2 V, depending on the layer, so only the mean of many is a prediction. A state's shares are as the DFT code divides it among the atoms, and another division would give other shares.", "zero_of_the_shifts": "The blank only adds HfO₂ to HfO₂, which should shift nothing, yet its vacuum step lies 0.26 ± 0.05 V from that of the stack with no layer, for an unknown cause. So the zero of these shifts is unsure by about that much, and those from the blank were mostly more negative than the measured ones.", "threshold_shift_of_all_cells_V": {"mean": -0.599, "standard_error": 0.063, "cells": 122, "mean_from_the_stack_with_no_layer": -0.347}, "r2SCAN": {"vacuum_step_hafnia_less_silica_eV": -0.668, "slab_gap_eV": 0.778, "highest_filled_state_shares": {"O": 0.91, "Si": 0.02, "Hf": 0.0, "Ce": 0.04, "Sr": 0.03}, "lowest_empty_state_shares": {"O": 0.03, "Si": 0.0, "Hf": 0.0, "Ce": 0.97, "Sr": 0.0}, "threshold_shift_V": -1.161, "largest_force_left_eV_per_angstrom": 0.11, "dopants": {"Ce": {"effective_coordination_number": 4.67, "oxygen_bond_angstrom": 2.205, "share_of_its_oxygens_on_Si": 0.66, "share_of_its_oxygens_on_Hf": 0.41}, "Sr": {"effective_coordination_number": 5.14, "oxygen_bond_angstrom": 2.522, "share_of_its_oxygens_on_Si": 0.89, "share_of_its_oxygens_on_Hf": 0.0}}, "Si_O_Si_bridges": 37, "oxygens_on_one_Si": 22, "O_O_bonds": 0}, "structure_from_the_learned_potentials": {"cell_angstrom": [10.5, 10.5, 29.0], "elements": "O O Si O O Si O O O O Si Si O Si O O Si Si Si O Si O O O Si Si O O O O Si Si O O O O Si O O O O O Si O Si Si O Si O O O O Si O O O O O O O O Si O Si Si Si O O Si O O O O O Hf O O O O O O Hf Hf Hf Hf O Hf Hf O O O O O O O Hf O Hf O O O O O O Hf O Hf Hf O O Hf O Hf O O O O O Hf Hf Hf O O Hf O O O Hf O O O Hf Hf O O Hf O O O O Hf Hf O O Ce O Ce Ce O O O O Ce O Ce O O O O Sr O O Ce Sr O O", "tags": "1001110011011110011100101001010001101000000101000011000101100111111101012112212121111221111122222121122112221122212211111111222211122122121122221111111111111111111111", "positions_angstrom": [[6.409, 4.023, 10.873], [4.109, 6.675, 7.176], [1.584, 4.051, 7.699], [8.694, 1.706, 11.395], [9.258, 8.44, 15.55], [1.577, 1.744, 10.925], [2.352, 7.379, 5.422], [8.678, 5.124, 7.316], [0.734, 0.364, 11.073], [8.832, 3.59, 9.418], [1.629, 8.667, 6.143], [1.555, 7.18, 16.379], [10.251, 9.809, 13.464], [1.688, 8.159, 9.363], [5.287, 8.499, 10.898], [1.655, 8.47, 7.769], [7.398, 9.168, 8.232], [1.284, 6.126, 12.924], [10.497, 9.295, 14.957], [2.62, 2.22, 12.057], [3.836, 0.393, 6.001], [2.869, 3.189, 7.231], [2.611, 7.04, 13.018], [0.127, 3.354, 7.535], [2.507, 5.362, 10.25], [7.943, 5.652, 5.952], [7.91, 9.407, 5.132], [0.202, 8.009, 10.028], [6.96, 10.434, 7.312], [0.585, 10.346, 16.052], [5.672, 6.67, 7.596], [6.789, 10.482, 5.691], [5.194, 10.15, 5.451], [2.419, 1.663, 9.521], [5.041, 2.429, 13.157], [5.534, 3.272, 6.357], [6.44, 8.309, 12.075], [0.074, 8.82, 5.655], [6.182, 8.06, 8.291], [6.534, 6.389, 6.264], [7.602, 4.289, 5.08], [2.514, 9.981, 5.749], [3.943, 3.288, 6.001], [2.943, 6.458, 16.04], [9.007, 8.393, 5.858], [4.043, 9.554, 10.895], [3.984, 0.674, 7.606], [2.973, 6.073, 6.17], [8.116, 2.613, 6.983], [3.692, 1.853, 5.247], [0.444, 2.876, 10.792], [1.813, 4.339, 9.241], [9.042, 3.619, 7.83], [3.614, 4.779, 5.347], [7.008, 1.477, 5.047], [2.716, 9.202, 10.056], [8.846, 6.849, 5.305], [1.487, 5.344, 11.5], [6.322, 4.359, 18.224], [8.65, 8.45, 7.456], [5.913, 5.393, 8.564], [3.936, 1.453, 9.032], [10.324, 6.919, 12.669], [9.365, 3.084, 10.917], [3.47, 2.468, 13.449], [5.358, 4.304, 9.729], [1.246, 8.136, 15.068], [4.86, 2.817, 9.132], [7.038, 2.917, 5.816], [7.973, 9.651, 9.65], [1.665, 5.462, 6.921], [4.624, 0.41, 10.114], [0.446, 6.082, 23.947], [9.226, 2.596, 20.254], [2.578, 4.375, 19.82], [8.086, 7.823, 21.938], [5.366, 0.828, 22.133], [9.208, 7.686, 18.352], [8.131, 2.571, 23.893], [7.251, 9.699, 12.333], [0.441, 2.582, 23.952], [2.517, 0.889, 16.417], [2.581, 7.874, 19.814], [0.042, 2.647, 18.491], [5.238, 6.132, 18.7], [0.439, 9.584, 23.953], [6.839, 4.322, 23.52], [5.217, 9.548, 18.661], [9.16, 9.612, 20.199], [3.312, 4.012, 14.055], [7.576, 7.21, 11.561], [6.424, 7.84, 18.257], [8.086, 4.32, 21.935], [8.131, 9.568, 23.899], [5.366, 4.327, 22.13], [1.588, 7.833, 23.524], [0.116, 0.83, 22.136], [2.515, 0.776, 19.846], [2.836, 7.839, 21.937], [3.965, 2.571, 20.094], [5.658, 7.684, 13.367], [8.086, 0.819, 21.94], [5.366, 7.83, 22.132], [3.651, 0.398, 18.217], [5.128, 2.674, 18.401], [0.114, 7.832, 22.137], [4.25, 2.578, 22.419], [6.837, 7.823, 23.523], [3.802, 2.506, 16.818], [9.197, 4.338, 18.295], [1.586, 0.832, 23.527], [8.136, 6.067, 23.893], [9.502, 2.577, 22.422], [6.67, 2.611, 20.017], [5.69, 2.576, 23.947], [2.882, 9.584, 23.898], [3.56, 9.685, 15.832], [1.438, 2.6, 20.015], [7.798, 4.29, 19.796], [10.402, 6.004, 18.626], [7.818, 7.841, 19.822], [9.088, 1.031, 18.228], [3.981, 7.825, 18.402], [7.753, 0.91, 19.785], [2.837, 4.33, 21.934], [2.887, 6.082, 23.888], [2.884, 2.585, 23.896], [9.504, 6.076, 22.421], [1.383, 7.847, 17.877], [1.016, 2.627, 16.48], [3.83, 4.617, 18.259], [9.5, 9.579, 22.425], [6.835, 0.822, 23.524], [7.641, 5.38, 14.505], [5.693, 6.076, 23.944], [4.254, 6.079, 22.416], [3.986, 6.085, 20.327], [0.116, 4.327, 22.136], [6.677, 9.608, 20.064], [3.989, 9.584, 20.329], [1.591, 4.33, 23.522], [4.249, 9.58, 22.423], [5.689, 9.575, 23.951], [2.837, 0.836, 21.941], [9.381, 9.95, 11.467], [6.202, 0.868, 18.25], [2.312, 4.188, 15.989], [3.668, 8.512, 14.166], [1.213, 0.895, 18.241], [1.434, 6.182, 19.992], [3.744, 9.867, 12.446], [1.223, 4.392, 18.283], [9.294, 6.294, 10.764], [1.421, 9.523, 19.939], [10.288, 9.665, 18.22], [4.048, 4.951, 10.525], [0.316, 6.088, 16.525], [2.776, 1.503, 14.544], [6.695, 6.073, 20.096], [6.328, 1.487, 11.506], [9.121, 4.449, 11.772], [2.511, 6.782, 9.535], [9.257, 6.308, 14.727], [5.638, 4.919, 13.064], [0.852, 5.213, 14.183], [9.2, 6.035, 20.305]]}, "structure_after_r2SCAN": {"cell_angstrom": [10.5, 10.5, 29.0], "elements": "O O Si O O Si O O O O Si Si O Si O O Si Si Si O Si O O O Si Si O O O O Si Si O O O O Si O O O O O Si O Si Si O Si O O O O Si O O O O O O O O Si O Si Si Si O O Si O O O O O Hf O O O O O O Hf Hf Hf Hf O Hf Hf O O O O O O O Hf O Hf O O O O O O Hf O Hf Hf O O Hf O Hf O O O O O Hf Hf Hf O O Hf O O O Hf O O O Hf Hf O O Hf O O O O Hf Hf O O Ce O Ce Ce O O O O Ce O Ce O O O O Sr O O Ce Sr O O", "tags": "1001110011011110011100101001010001101000000101000011000101100111111101012112212121111221111122222121122112221122212211111111222211122122121122221111111111111111111111", "positions_angstrom": [[6.342, 4.065, 10.923], [4.109, 6.675, 7.176], [1.584, 4.051, 7.699], [8.586, 1.824, 11.409], [9.008, 8.608, 15.283], [1.537, 1.834, 10.87], [2.352, 7.379, 5.422], [8.678, 5.124, 7.316], [0.711, 0.453, 11.026], [8.768, 3.626, 9.402], [1.629, 8.667, 6.143], [1.314, 7.485, 16.318], [10.131, 10.099, 13.397], [1.685, 8.205, 9.362], [5.248, 8.566, 10.898], [1.655, 8.47, 7.769], [7.398, 9.168, 8.232], [1.191, 6.266, 12.872], [10.279, 9.52, 14.875], [2.58, 2.378, 11.973], [3.836, 0.393, 6.001], [2.869, 3.189, 7.231], [2.49, 7.2, 12.987], [0.127, 3.354, 7.535], [2.47, 5.405, 10.251], [7.943, 5.652, 5.952], [7.91, 9.407, 5.132], [0.181, 8.052, 9.993], [6.96, 10.434, 7.312], [0.278, 10.584, 15.998], [5.672, 6.67, 7.596], [6.789, 10.482, 5.691], [5.194, 10.15, 5.451], [2.388, 1.717, 9.474], [4.858, 2.607, 13.294], [5.534, 3.272, 6.357], [6.372, 8.423, 12.106], [0.074, 8.82, 5.655], [6.182, 8.06, 8.291], [6.534, 6.389, 6.264], [7.602, 4.289, 5.08], [2.514, 9.981, 5.749], [3.943, 3.288, 6.001], [2.714, 6.777, 15.992], [9.007, 8.393, 5.858], [4.013, 9.632, 10.904], [3.984, 0.674, 7.606], [2.973, 6.073, 6.17], [8.116, 2.613, 6.983], [3.692, 1.853, 5.247], [0.367, 2.939, 10.752], [1.797, 4.37, 9.24], [9.042, 3.619, 7.83], [3.614, 4.779, 5.347], [7.008, 1.477, 5.047], [2.688, 9.257, 10.071], [8.846, 6.849, 5.305], [1.425, 5.416, 11.488], [6.034, 4.756, 18.106], [8.65, 8.45, 7.456], [5.913, 5.393, 8.564], [3.918, 1.493, 9.016], [10.242, 7.078, 12.546], [9.294, 3.17, 10.903], [3.27, 2.745, 13.43], [5.329, 4.331, 9.738], [1.048, 8.415, 14.983], [4.828, 2.866, 9.116], [7.038, 2.917, 5.816], [7.962, 9.609, 9.66], [1.665, 5.462, 6.921], [4.602, 0.486, 10.131], [0.094, 6.472, 23.856], [8.875, 2.996, 20.158], [2.249, 4.739, 19.735], [7.734, 8.213, 21.847], [5.014, 1.217, 22.042], [8.908, 8.069, 18.253], [7.778, 2.961, 23.802], [7.176, 9.814, 12.35], [0.088, 2.972, 23.861], [2.184, 1.18, 16.352], [2.269, 8.238, 19.734], [-0.288, 3.017, 18.405], [4.918, 6.514, 18.608], [0.087, 9.974, 23.862], [6.486, 4.712, 23.429], [4.899, 9.922, 18.574], [8.826, 9.99, 20.114], [3.126, 4.324, 13.921], [7.541, 7.325, 11.624], [6.12, 8.221, 18.142], [7.734, 4.71, 21.844], [7.778, 9.958, 23.808], [5.013, 4.717, 22.039], [1.236, 8.223, 23.433], [-0.236, 1.22, 22.045], [2.197, 1.151, 19.756], [2.484, 8.228, 21.846], [3.627, 2.93, 19.996], [5.561, 7.814, 13.383], [7.734, 1.209, 21.849], [5.013, 8.22, 22.041], [3.292, 0.689, 18.103], [4.83, 3.092, 18.337], [-0.239, 8.222, 22.046], [3.898, 2.968, 22.328], [6.484, 8.213, 23.432], [3.462, 2.826, 16.764], [8.885, 4.724, 18.191], [1.234, 1.222, 23.436], [7.783, 6.457, 23.802], [9.149, 2.967, 22.331], [6.324, 3.015, 19.916], [5.337, 2.966, 23.856], [2.53, 9.974, 23.807], [3.27, 10.028, 15.688], [1.097, 2.966, 19.936], [7.484, 4.685, 19.7], [10.094, 6.376, 18.538], [7.497, 8.22, 19.724], [8.764, 1.4, 18.157], [3.672, 8.201, 18.316], [7.412, 1.3, 19.693], [2.485, 4.72, 21.843], [2.535, 6.472, 23.797], [2.532, 2.975, 23.805], [9.151, 6.466, 22.33], [1.092, 8.179, 17.789], [0.65, 2.974, 16.398], [3.541, 4.953, 18.187], [9.147, 9.969, 22.334], [6.483, 1.212, 23.434], [7.449, 5.471, 14.446], [5.341, 6.466, 23.853], [3.902, 6.469, 22.325], [3.647, 6.466, 20.225], [-0.237, 4.717, 22.045], [6.353, 9.984, 19.97], [3.658, 9.972, 20.237], [1.239, 4.72, 23.431], [3.897, 9.97, 22.332], [5.336, 9.965, 23.86], [2.484, 1.226, 21.85], [9.309, 10.118, 11.433], [5.858, 1.255, 18.173], [2.045, 4.434, 15.903], [3.534, 8.665, 14.193], [0.892, 1.275, 18.158], [1.098, 6.557, 19.911], [3.735, 9.994, 12.45], [0.914, 4.754, 18.2], [9.239, 6.427, 10.727], [1.089, 9.89, 19.846], [9.998, 10.03, 18.196], [4.013, 4.997, 10.524], [0.059, 6.412, 16.419], [2.406, 1.91, 14.513], [6.356, 6.464, 20.002], [6.182, 1.598, 11.714], [9.1, 4.576, 11.721], [2.49, 6.825, 9.546], [9.035, 6.469, 14.616], [5.442, 5.094, 13.035], [0.67, 5.411, 14.131], [8.865, 6.417, 20.198]]}, "run_times": ["melt and quench of 2 cells with the learned potential PET-MAD, 64 runs (166 atoms): 2,033 to 5,588 s each on 4 vCPUs (AMD EPYC, Intel Xeon).", "r²SCAN relaxation, 128 runs (166 atoms): 487 to 14,001 s each on 16 vCPUs (AMD EPYC, Intel Xeon).", "HSE06 single point, 4 runs (166 atoms): 531 to 1,068 s each on 16 vCPUs (AMD EPYC, Intel Xeon)."]}